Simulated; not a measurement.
{"formula": "Ag7Zn5Sn", "space_group": "Imm2", "property": "Bader charges", "method": {"name": "r²SCAN, with Bader's analysis of the density", "program": "our DFT code", "known_error": "In our tests on over 100 crystals, our DFT code's and VASP's mean charges of an element differed by 0.01 e in the median, and by about 0.3 e at most, in perchlorates, where our DFT code's match a calculation with all the electrons."}, "notes": ["Sites are numbered by element in the order of the structure's list, and are given only where an element's atoms differ by 0.05 e or more.", "A Bader charge is not an oxidation state: in a salt it's usually smaller, and in an alloy it also counts how the atoms share the space.", "Our own script averages the atoms' charges, and gives any maximum of the density on a bond between two like atoms of a non-metal or metalloid to those atoms.", "Electrons between the atoms, as in an electride, count as an atom's unless the density has a maximum there.", "The values leave out spin–orbit coupling.", "The remaining notes are on the crystal's structure and ground state.", "r²SCAN puts grey tin, the reference for Sn, about 0.1 eV per atom too far below white tin, the metal (against the real difference in Mehl et al., arXiv:2010.07168). So a metal's formation energy can be about 0.1 eV too high for each Sn atom, as our fit to measured intermetallics also finds, with a wide scatter. That changes its energy above the hull only where elemental Sn is a competing phase."], "structure": {"cell": {"a": 5.193, "b": 9.085, "c": 9.335}, "sites": [["Ag", "2a", 0, 0, 0], ["Ag", "2a", 0, 0, 0.297], ["Ag", "2b", 0, 0.5, 0.3748], ["Ag", "4d", 0, 0.2976, 0.1443], ["Ag", "4d", 0, 0.3453, 0.6481], ["Zn", "2b", 0, 0.5, 0.9113], ["Zn", "8e", 0.2503, 0.2536, 0.8971], ["Sn", "2a", 0, 0, 0.6363]], "relaxed_in": "r²SCAN", "starting_structure": "a calculated one from the Alexandria database"}, "values": {"mean_charges_e": {"Ag": -0.16, "Zn": 0.18, "Sn": 0.21}, "charges_of_unlike_sites_e": {"Ag1": -0.09, "Ag2": -0.2, "Ag3": -0.19, "Ag4": -0.19, "Ag5": -0.12}, "mean_basin_volumes_Å3": {"Ag": 18.2, "Zn": 13.6, "Sn": 24.6}}, "ground_state": {"method": "r²SCAN", "program": "our DFT code", "energy_above_hull_meV_per_atom": 46, "magnetic_order": "none"}, "run_times": {"this_property": ["Our DFT code, r²SCAN single point with Bader charges (13 atoms, 500 k-points): 39 s on 16 vCPUs (Intel Xeon)."]}}